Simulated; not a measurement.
{"formula": "NbFeSb", "space_group": "F-43m", "property": "relaxed structure and ground state", "method": {"name": "r²SCANh", "program": "dft", "in_general": "The crystal is relaxed with density functional theory in a plane-wave PAW code, using r²SCANh, a hybrid of r²SCAN with a tenth of exact exchange, with spin. DFT starts from a learned potential's guess (PET-MAD or PET-OMat) where that lies near the starting structure, and from the starting structure too where the guess goes far. A few collinear magnetic orders are tried wherever a moment survives, and the relaxation keeps the starting symmetry unless such an order lowers it. All this is at 0 K, for perfectly ordered crystals, without zero-point energy, spin–orbit coupling, a Hubbard U or long-range dispersion forces. Here r²SCAN relaxes each crystal first and searches its magnetic orders. r²SCANh then relaxes it again on a coarser k-mesh, and its energy is corrected to the usual mesh by the change that r²SCAN shows between the two. That leaves an error of about 2 meV per atom in an insulator, and up to 20 in a metal. Where both functionals give a crystal no moments and a gap of over 0.15 eV, and r²SCAN shows that the coarser mesh displaces its structure, that is corrected in the same way."}, "structure": {"cell": {"a": 5.899}, "sites": [["Nb", "4a", 0, 0, 0], ["Fe", "4c", 0.25, 0.25, 0.25], ["Sb", "4b", 0.5, 0.5, 0.5]], "relaxed_in": "r²SCANh", "starting_structure": "a calculated one from the Materials Project", "before_relaxation": {"space_group": "F-43m", "cell": {"a": 5.941}, "sites": [["Nb", "4a", 0, 0, 0], ["Fe", "4c", 0.25, 0.25, 0.25], ["Sb", "4b", 0.5, 0.5, 0.5]]}}, "values": {"volume_Å3_per_atom": 17.1, "density_g_per_cm3": 8.75, "formation_energy_eV_per_atom": -0.135, "band_gap_eV": 1.27, "least_direct_gap_eV": 2.03, "magnetic_order": "none"}, "notes_on_the_results": {"notes": ["Relaxed NbFeSb: space group F-43m, 3 atoms in the primitive cell, 17.10 Å³ per atom, 8.75 g/cm³", "Neighbours: Nb has 4 Fe at 2.55 Å and 6 Sb at 2.95 Å. Fe has 4 Sb at 2.55 Å and 4 Nb at 2.55 Å. Sb has 4 Fe at 2.55 Å and 6 Nb at 2.95 Å.", "Formation energy: −0.135 eV per atom, from bcc Nb (space group Im-3m), ferromagnetic bcc Fe (space group Im-3m) and rhombohedral Sb (space group R-3m).", "Magnetism: no moments. No lower state with moments came from a search in r²SCAN, or from a start with high spins in r²SCANh.", "r²SCAN had relaxed the crystal to 17.33 Å³ per atom.", "Band gap (r²SCANh): 1.27 eV, indirect, from L to X. The least direct gap is 2.03 eV, at X. On this structure r²SCAN's gap is 0.75 eV, and its least direct gap is 1.42 eV."]}, "run_times": {"this_calculation": ["r²SCAN single point, 5 runs (3 atoms): from 5 s (1,024 k-points) to 7 s (6×6×6 k-mesh, spin-polarised) on 4 vCPUs, summing to 28 s.", "r²SCAN relaxation (3 atoms, 7×7×7 k-mesh, 4 steps): 7 s on 4 vCPUs (AMD EPYC).", "r²SCANh single point, 3 runs (3 atoms): from 8 s (6×6×6 k-mesh) to 14 s (6×6×6 k-mesh, spin-polarised) on 16 vCPUs, summing to 33 s.", "r²SCANh single point (3 atoms, 6×6×6 k-mesh, spin-polarised): 35 s on 16 vCPUs (AMD EPYC).", "r²SCANh relaxation (3 atoms, 6×6×6 k-mesh, 4 steps): 10 s on 16 vCPUs (AMD EPYC).", "r²SCAN single point with band energies, 2 runs (3 atoms, 432 k-points): 5 s (bands at 96 k-points) and 5 s (bands at 20 k-points) on 4 vCPUs.", "r²SCANh single point with band energies (3 atoms, 7×7×7 k-mesh, bands at 4 k-points): 16 s on 16 vCPUs (AMD EPYC).", "Together these used 28 vCPU-minutes."]}}